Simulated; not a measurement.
{"series": "Cu(CF3C(O)CC(CF3)O)(cod)* → Cu(cod)* + CF3C(O)CC(CF3)O* (cod is 1,5-cyclooctadiene, C8H12), on the clean faces of conductors", "what_changes": "the face", "about": "These values are gathered from the members' own records, and the series may have further members that aren't given here. A pair of members is compared in the methods that have both. The methods disagree on it if two put it in opposite orders, each by more than any stated margin, and it's otherwise too close to tell if one is within that margin. Signs are counted likewise. A percentage is null where the mean size is within the margin. Agreement between methods doesn't show that they're right.", "quantities": [{"quantity": "the reaction's energy, in eV", "methods_and_checks": ["Plane-wave PAW DFT. rev-vdW-DF2 made the structures and vibrations, from starts that learned potentials proposed, and r²SCAN+rVV10, optB88-vdW and RPBE are single points on those structures. optB88-vdW is close kin to rev-vdW-DF2, so their agreement shows little, and RPBE has no dispersion, so it binds large fragments too weakly. A star marks what is adsorbed. Each fragment is alone in its cell on a clean face, where a film that grows is crowded and rough. Energies are electronic, with no zero-point energy unless they say so. Against 9 binding energies of H, O and small molecules on Ru, Rh and Ir, derived from measurements, the mean absolute error was 0.33 eV (29% of the mean size) in rev-vdW-DF2, 0.49 (43%) in r²SCAN+rVV10, 0.33 (29%) in optB88-vdW and 0.29 (25%) in RPBE. In rev-vdW-DF2, all of them were too strong. RPBE's error is mostly that of NH₃ and two alkanes, which it binds too weakly or not at all. In rev-vdW-DF2, 7 differences between them of over 0.2 eV (0.61 on average) were 25% off, and 100% had the right sign. So rev-vdW-DF2 missed our pass mark (0.2 eV and 25%, with differences under 50% off and 85% right in sign). Trends between faces are barely tested. No measured case had a halogen, a precursor or a large ligand, or was on Mo or a compound. In all 26 whole reactions that were checked against tabulated enthalpies (of metal halides, carbonyls and RuO₄), all four methods put the way from the gaseous precursor to the film too far uphill, by a mean 1.6 to 1.9 eV a molecule (47% to 57% of the mean size). Their spread doesn't show this error, and how it's shared among the steps is unknown."], "members": [{"member": "Cu(111)", "rev-vdW-DF2": -0.05, "r²SCAN+rVV10": -0.09, "optB88-vdW": 0.04, "RPBE": -0.39}, {"member": "η₂-CuAl(001)", "rev-vdW-DF2": -0.89, "r²SCAN+rVV10": -0.93, "optB88-vdW": -0.76, "RPBE": -0.6}, {"member": "θ-CuAl₂(001)", "rev-vdW-DF2": -0.66, "r²SCAN+rVV10": -0.58, "optB88-vdW": -0.61, "RPBE": -1.07}, {"member": "θ-CuAl₂(101)", "rev-vdW-DF2": -0.87, "r²SCAN+rVV10": -1.06, "optB88-vdW": -0.84, "RPBE": -0.49}], "agreement": {"margin": 0.05, "all methods but RPBE": {"on_each_member's_sign": {"agree": 3, "disagree": 0, "too_close_to_tell": 1}, "on_each_pair's_order": {"agree": 5, "disagree": 0, "too_close_to_tell": 1}}, "all methods": {"on_each_member's_sign": {"agree": 3, "disagree": 0, "too_close_to_tell": 1}, "on_each_pair's_order": {"agree": 3, "disagree": 3}}, "r²SCAN+rVV10 against rev-vdW-DF2": {"on_each_member's_sign": {"agree": 3, "disagree": 0, "too_close_to_tell": 1}, "on_each_pair's_order": {"agree": 5, "disagree": 0, "too_close_to_tell": 1}, "mean_difference": -0.0475, "mean_absolute_difference_as_percent_of_the_mean_size": 14.2, "mean_absolute_difference_in_changes_between_members_as_percent_of_their_mean_size": 29.7}, "optB88-vdW against rev-vdW-DF2": {"on_each_member's_sign": {"agree": 3, "disagree": 0, "too_close_to_tell": 1}, "on_each_pair's_order": {"agree": 5, "disagree": 0, "too_close_to_tell": 1}, "mean_difference": 0.075, "mean_absolute_difference_as_percent_of_the_mean_size": 12.1, "mean_absolute_difference_in_changes_between_members_as_percent_of_their_mean_size": 12.5}, "RPBE against rev-vdW-DF2": {"on_each_member's_sign": {"agree": 3, "disagree": 0, "too_close_to_tell": 1}, "on_each_pair's_order": {"agree": 3, "disagree": 2, "too_close_to_tell": 1}, "mean_difference": -0.02, "mean_absolute_difference_as_percent_of_the_mean_size": 57.5, "mean_absolute_difference_in_changes_between_members_as_percent_of_their_mean_size": 109.9}}}, {"quantity": "the barrier, as the rise from the reactants to the highest of them, the top and the products, in eV", "methods_and_checks": ["Plane-wave PAW DFT. rev-vdW-DF2 made the structures and vibrations, from starts that learned potentials proposed, and r²SCAN+rVV10, optB88-vdW and RPBE are single points on those structures. optB88-vdW is close kin to rev-vdW-DF2, so their agreement shows little, and RPBE has no dispersion, so it binds large fragments too weakly. A star marks what is adsorbed. Each fragment is alone in its cell on a clean face, where a film that grows is crowded and rough. Energies are electronic, with no zero-point energy unless they say so. Against 15 barriers of small molecules on Ru, Rh, Ir and NiAl, derived from measurements (three are those of functionals that match molecular beams, one of them RPBE), the mean absolute error was 0.41 eV (46% of the mean size) in rev-vdW-DF2, 0.50 (55%) in r²SCAN+rVV10, 0.35 (39%) in optB88-vdW and 0.16 (18%) in RPBE. On average rev-vdW-DF2 put the 7 from the gas 0.56 eV (77%) too low, the 5 splittings on the surface 0.29 eV (31%) too low and the 3 recombinations 0.28 eV (22%) too high. In rev-vdW-DF2, 29 differences between them of over 0.2 eV (0.87 on average) were 58% off, and 86% had the right sign. So rev-vdW-DF2 missed our pass mark (0.2 eV and 25%, with differences under 50% off and 85% right in sign). RPBE met it. Trends between faces are barely tested. No measured case had a halogen, a precursor or a large ligand, or was on Mo or a silicide. In all 26 whole reactions that were checked against tabulated enthalpies (of metal halides, carbonyls and RuO₄), all four methods put the way from the gaseous precursor to the film too far uphill, by a mean 1.6 to 1.9 eV a molecule (47% to 57% of the mean size). Their spread doesn't show this error, and how it's shared among the steps is unknown."], "members": [{"member": "Cu(111)", "note": "On the lowest proposed path DFT found no saddle, and its start relaxed straight to the products. The minimum just after the top lies 0.33 eV below the products apart, so the way back from there is that much higher.", "rev-vdW-DF2": 0.0, "r²SCAN+rVV10": 0.0, "optB88-vdW": 0.04, "RPBE": 0.15}, {"member": "η₂-CuAl(001)", "rev-vdW-DF2": 0.23, "r²SCAN+rVV10": 0.19, "optB88-vdW": 0.24, "RPBE": 0.16}, {"member": "θ-CuAl₂(001)", "rev-vdW-DF2": 0.15, "r²SCAN+rVV10": 0.23, "optB88-vdW": 0.14, "RPBE": 0.06}, {"member": "θ-CuAl₂(101)", "note": "On a rigid slab the saddle has no imaginary mode, so its lowest one is left out of the rates.", "r²SCAN+rVV10": 0.24, "optB88-vdW": 0.25, "RPBE": 0.11}]}]}